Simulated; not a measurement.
{"formula": "C21H30CuF6Sb", "space_group": "R3", "property": "band gap", "method": {"name": "HSE06, without phonons or spin–orbit coupling, but for the values that name the coupling", "program": "dft", "known_error": "In our tests on crystals of molecules or rare-gas atoms, HSE06's gap was 2 to 4.6 eV narrower than our G₀W₀'s and 3.8 narrower than one measured band gap, though 0.3 above one edge of absorption."}, "notes": ["HSE06's band edges were sought on its k-mesh, at points where the ground state's bands lie at or near their edges, and where its own levels pointed to a narrower gap. So a place that symmetry doesn't fix is usually taken from those bands, and is only rough.", "The change that spin–orbit coupling makes to the gap is from HSE06 made self-consistent with it.", "Coordinates of k are in the reciprocal axes of the conventional cell."], "values": {"band_gap_eV": 4.75, "gap_type": "indirect, but nearly direct", "valence_top_at": "near k = (0, 0, 0.39)", "conduction_bottom_at": "Γ", "least_direct_gap_eV": 4.76, "least_direct_gap_at": "Γ", "band_gap_with_spin_orbit_eV": 4.75, "least_direct_gap_with_spin_orbit_eV": 4.76}, "structure": {"cell": {"a": 11.141, "c": 13.786}, "sites": [["Cu", "3a", 0, 0, -0.0012], ["C", "9b", 0.0014, 0.809, 0.0032], ["C", "9b", 0.0095, 0.7581, 0.1034], ["C", "9b", 0.0346, 0.4405, 0.7317], ["C", "9b", 0.0872, 0.6767, 0.085], ["C", "9b", 0.086, 0.2195, 0.9807], ["C", "9b", 0.0975, 0.5408, 0.8176], ["C", "9b", 0.2076, 0.4435, 0.0595], ["Sb", "3a", 0, 0, 0.7057], ["H", "9b", 0.0306, 0.341, 0.7359], ["H", "9b", 0.0526, 0.2245, 0.9077], ["H", "9b", 0.0444, 0.797, 0.4844], ["H", "9b", 0.031, 0.1283, 0.1657], ["H", "9b", 0.036, 0.5009, 0.8837], ["H", "9b", 0.0378, 0.5997, 0.0279], ["H", "9b", 0.1208, 0.7542, 0.8095], ["H", "9b", 0.1543, 0.0231, 0.4466], ["H", "9b", 0.1527, 0.7424, 0.6172], ["H", "9b", 0.1751, 0.0629, 0.3216], ["F", "9b", 0.0905, 0.9295, 0.6276], ["F", "9b", 0.1583, 0.0858, 0.7871]], "relaxed_in": "r²SCAN+rVV10", "starting_structure": "a measured one from the Crystallography Open Database"}, "ground_state": {"method": "r²SCAN+rVV10", "program": "dft", "energy_above_hull_meV_per_atom": 118, "band_gap_eV": 3.9, "band_gap_with_spin_orbit_eV": 3.9, "magnetic_order": "none"}, "notes_on_the_results": {"notes": ["At their nearest, the two edges' k-points lie 0.18 Å⁻¹ apart.", "The remaining notes are on the crystal's structure and ground state.", "Its volume ends 5% smaller than in the measured structure from which it began. The calculation leaves out thermal and zero-point expansion."]}, "run_times": {"this_property": ["HSE06 single point with band energies, 2 runs (59 atoms, 3×3×3 k-mesh): 27 s (bands at 1 k-point) and 43 s (bands at 4 k-points) on 16 vCPUs (AMD EPYC).", "HSE06+SOC single point with band energies (59 atoms, 3×3×3 k-mesh, bands at 1 k-point): 7.4 min on 32 vCPUs (Intel Xeon).", "Together these used 4.2 vCPU-hours."]}}